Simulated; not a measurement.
{"formula": "CH7F5N6O2S", "space_group": "P-1", "property": "refractive index and optical absorption", "method": {"name": "r²SCAN+rVV10 by independent particles, moved to HSE06's gap, without excitons, local fields, phonons or spin–orbit coupling", "program": "dft", "known_error": "In our tests on three crystals of molecules or rare-gas atoms the refractive index was 6 to 9% too high, partly because their relaxed cells are denser than the measured ones."}, "notes": ["The onsets rest on HSE06's gap, which is too narrow in such crystals, and leave out excitons, which lower a real edge and so take back much of that error, or reverse it. In our two tests, that gap lay 0.3 and 0.4 eV above the measured edge of absorption.", "Coordinates of k are in the reciprocal axes of the conventional cell.", "The remaining notes are on the crystal's structure and ground state.", "In a crystal of molecules, the gap in r²SCAN+rVV10 was typically 35 to 45% narrower than by G₀W₀ in our tests."], "values": {"refractive_index_at_long_wavelengths": 1.6, "electronic_permittivity": 2.56, "refractive_index_at_589_nm": 1.62, "refractive_index_at_589_nm_by_polarisation": {"at 33° from b": 1.45, "at 33° from c": 1.67, "at 57° from c": 1.72}, "birefringence_at_long_wavelengths": 0.242, "birefringence_at_589_nm": 0.264, "abbe_number": 42, "onset_of_direct_absorption_at_1_per_μm_eV": 5.13, "onset_above_band_gap_eV": 0.01, "onset_of_direct_absorption_at_10_per_μm_eV": 5.77, "direct_absorption_at_589_nm_per_μm": 0, "efficiency_of_an_ideal_solar_cell_0.5_μm_thick_by_direct_absorption_percent": 0.0}, "structure": {"cell": {"a": 6.818, "b": 7.579, "c": 8.347, "alpha": 94.46, "beta": 106.92, "gamma": 96.51}, "sites": [["C", "2i", 0.1637, 0.3629, 0.0524], ["H", "2i", 0.0423, 0.8143, 0.8895], ["H", "2i", 0.0501, 0.8344, 0.1005], ["H", "2i", 0.1581, 0.3793, 0.8096], ["H", "2i", 0.1955, 0.393, 0.3066], ["H", "2i", 0.329, 0.5434, 0.965], ["H", "2i", 0.3464, 0.6916, 0.3059], ["H", "2i", 0.5292, 0.5647, 0.3181], ["O", "2i", 0.0707, 0.7551, 0.3767], ["O", "2i", 0.1592, 0.3681, 0.5178], ["N", "2i", 0.0122, 0.7255, 0.5013], ["N", "2i", 0.0236, 0.2158, 0.0201], ["N", "2i", 0.1152, 0.7855, 0.6592], ["N", "2i", 0.2299, 0.428, 0.932], ["N", "2i", 0.2414, 0.4415, 0.2103], ["N", "2i", 0.3922, 0.5922, 0.2428], ["S", "2i", 0.3587, 0.897, 0.708], ["F", "2i", 0.3027, 0.0379, 0.8344], ["F", "2i", 0.3123, 0.0284, 0.566], ["F", "2i", 0.4285, 0.7771, 0.8602], ["F", "2i", 0.4373, 0.7608, 0.5913], ["F", "2i", 0.408, 0.9998, 0.2276]], "relaxed_in": "r²SCAN+rVV10", "starting_structure": "a measured one from the Crystallography Open Database"}, "ground_state": {"method": "r²SCAN+rVV10", "program": "dft", "energy_above_hull_meV_per_atom": 402, "magnetic_order": "none"}, "notes_on_the_results": {"notes": ["Every transition is moved up by 1.18 eV, which makes the least direct gap 5.12 eV, as in HSE06. That is also its band gap.", "The transition across r²SCAN+rVV10's least direct gap, at a point near k = (0.31, 0.38, −0.03), is weak: its Kane energy 2|p|²/m is 0.05 eV, as a mean over polarisations. The first transition at that point whose mean Kane energy is 1 eV or more lies 1.52 eV higher.", "Some polarisation reaches 1 per μm at 5.12 eV, and at 5.57 eV all of them do, a spread of 0.45 eV. The first polarisation lies at 6° from c and the last at 9° from b, 82° apart.", "Up to 12 eV, the mean ε₂, smoothed by 0.1 eV, has peaks of 2.9 at 6.0 eV, 2.5 at 6.7 eV, 2.3 at 7.8 eV and 0.59 at 9.5 eV.", "The remaining notes are on the crystal's structure and ground state.", "Its volume ends 8% smaller and its cell's b ends 6% shorter than in the measured structure from which it began. The calculation leaves out thermal and zero-point expansion."]}, "run_times": {"this_property": ["HSE06 single point with band energies (44 atoms, 18 k-points, bands at 9 k-points): 34 s on 16 vCPUs (AMD EPYC).", "r²SCAN+rVV10 single point with independent-particle optics (44 atoms, 45 k-points, 196 bands, k·p interpolation between the k-points): 47 s on 16 vCPUs (Intel Xeon).", "r²SCAN+rVV10 single point with independent-particle optics (44 atoms, 45 k-points, 1 k-point for the optics, 65 empty bands): 31 s on 16 vCPUs (Intel Xeon).", "Together these used 30 vCPU-minutes."]}}